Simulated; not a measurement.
{"title": "Co-reactant's ligand exchange, on β-Si₃N₄(0001) with 6.0 NH₂ and 6.0 NH per nm²: first BCl₃ binds at N–H and loses Cl as HCl; and in this step N₂H₄ replaces the grafted group's Cl with NHNH₂, releasing HCl", "sort": "co-reactant's ligand exchange", "process": "Steps of this sort occur in a co-reactant's half-cycle of atomic layer deposition. These molecules and this surface are one of many combinations that were calculated for comparison, and need not be a working process.", "equation": "N–BCl₂* + N₂H₄ → N–BCl(NHNH₂)* + HCl", "notation": "A star marks what is bound to the surface. The atoms before a grafted atom count the surface's hydrogens that its ligands have taken, and it may be bonded to more.", "surface": "β-Si₃N₄(0001) with 6.0 NH₂ and 6.0 NH per nm², carrying the product of N–H* + BCl₃ → N–BCl₂* + HCl. Its B atom is bonded to one NH of the face's own", "molecules": ["BCl₃, boron trichloride", "N₂H₄, hydrazine", "HCl, hydrogen chloride"], "series": [{"series": "on several surfaces: first BCl₃ binds at X–H and loses Cl as HCl; and in this step N₂H₄ replaces the grafted group's Cl with NHNH₂, releasing HCl", "what_changes": "the surface", "here": "β-Si₃N₄(0001) with 6.0 NH₂ and 6.0 NH per nm²"}, {"series": "on β-Si₃N₄(0001) with 6.0 NH₂ and 6.0 NH per nm²: first MCl₃ binds at N–H and loses Cl as HCl; and in this step N₂H₄ replaces the grafted group's Cl with NHNH₂, releasing HCl", "what_changes": "the central atom M", "here": "B"}, {"series": "on β-Si₃N₄(0001) with 6.0 NH₂ and 6.0 NH per nm²: first BCl₃ binds at N–H and loses Cl as HCl; and in this step HY replaces the grafted group's Cl with Y, releasing HCl", "what_changes": "the molecule HY", "here": "N₂H₄"}], "method": {"slab": "The slab was cut from the bulk crystal, with five atomic planes. Its lowest layers are held at the bulk's places, and their cut bonds are capped with H. Its top was annealed with the learned potential PET-MAD-S 1.6, and r²SCAN+rVV10 then chose among several forms. The cell has r²SCAN+rVV10's own lattice constants. The crystal's own narrow channels run straight through the slab, to its held back. For this record DFT relaxed all but the 60 held atoms of the slab's 161 (BSi₄₅N₆₉H₄₄Cl₂), in a periodic cell of 13.16 by 13.16 Å at 120° (1.50 nm²) that is 25 Å high.", "dft": "Plane-wave PAW DFT in our DFT code, with a cutoff of 510 eV (around which the plane waves fade out), the Γ point alone, Gaussian smearing of 0.01 eV and a dipole correction. Each gas is one molecule in a box, at the same cutoff. Structures were converged on r²SCAN+rVV10's own forces, to 0.03 eV/Å unless a doubt says otherwise, by our optimiser, in which a learned potential only chooses the next point. Each energy is then a single point with a search for lower electronic states, magnetic ones included. The values in HSE06-D3(BJ), rev-vdW-DF2, RPBE and ωB97M-V are such single points on r²SCAN+rVV10's structures, and not those methods' own minima or saddles. RPBE has no dispersion term, so can put a state that dispersion binds, as it does a large adsorbed molecule, far too high.", "search": "Paths were searched with the potential PET-MAD (PET-MAD-S 1.6, learned from r²SCAN without spin), with D3(BJ) added. From 8 choices of reacting atoms it relaxed 224 poses with the bonds half made, tried to climb from 34 of them to saddles, and drove the bonds from 20 other starts, and found 28 paths, repeats included. The choices were of these sorts: at the grafted B, with the molecule's hydrogen going straight to the Cl; at the grafted B, with the proton brought to an NH bonded to one B and one Si; at the grafted B, with the proton brought to an NH₂ bonded to one Si; at the grafted B, with the proton brought to an NH bonded to two Si. A second learned potential made 178 further searches for saddles and relaxed 200 poses of the adsorbed gas. The path that is given began as the second potential's proposal. 9 of the lowest paths were then tried in DFT. The record gives one that runs downhill from the gas if there is one, and otherwise the lowest, preferring those without side reactions. Each saddle has a negative curvature in DFT, and was followed down on both sides. A lower path, or another reaction altogether, may exist. Any barrier between the gas and the path's start wasn't searched for in DFT.", "clusters": "A value “on a cluster” is the slab's in ωB97M-V, plus the named method's less ωB97M-V's on H6BCl2N3, which is cut from each structure around the reacting atoms, with H on its 1 cut bonds. A gas is its own cluster. Those runs are our DFT code's, all-electron and scalar-relativistic, with the functionals in x2c-TZVPPall with added diffuse functions, and with no counterpoise correction. CCSD(T) is on restricted Hartree–Fock orbitals, with a frozen core and frozen natural orbitals, in x2c-TZVPPall, and MP2 adds the step to x2c-QZVPPall with diffuse functions, without extrapolating. Whatever the cluster leaves out, such as most of a molecule's binding by dispersion, stays the hybrid's. As a test of the cut, the change from r²SCAN+rVV10 to ωB97M-V in the barrier differs by 0.00 eV between cluster and slab, or 1% of that value.", "zero_point_terms": "They are harmonic, from the vibrations of 11 atoms at and around the reacting bonds, with all the others held. Each is for r²SCAN+rVV10's own states, and needn't suit a method whose value is between others.", "warnings": "The optimiser's points go through the program's interface for dynamics, which can warn of a trajectory's energy whenever the search jumps to an unrelated structure. A real change of electronic state at a given structure shows against its single point, and is then listed as a doubt."}, "known_errors": ["This sort of step missed our check against measurements. Against 4 measured apparent activation energies, of silanes with silica's OH and of water with Al–CH₃, with zero-point terms added, r²SCAN+rVV10 was off by 0.27 eV on average (31% of their mean size), and too low in 2. On the same structures the error was 0.26 eV (30%) in HSE06-D3(BJ), 0.28 eV (33%) in rev-vdW-DF2, 0.48 eV (56%) in RPBE. Of 5 differences over 0.3 eV between those cases, r²SCAN+rVV10 had the right sign in 3, and was off by 0.45 eV (55%) on average. One reference was measured in supercritical CO₂, and one is our slope through two measured rates. No barrier of a metal precursor, or on a nitride, was checked. As a rough test of energies, one molecule's ligand exchanges in r²SCAN+rVV10 released this share of a whole cycle's measured heat, which includes the film's condensation: 72% for Al₂O₃.", "In 97 random steps of this kind, searched with one potential, a second search with twice the tries found a path more than 0.1 eV lower, or one with no barrier, in 16, where barriers averaged 0.9 eV. Three slower ones hadn't ended, and neither search can find a mechanism that wasn't among its routes.", "On our structures, mostly of non-metals, VASP's single points repeated 133 of r²SCAN+rVV10's barriers to 0.008 eV on average (1% of their mean size), and 159 reaction energies to 0.012 eV (1%). A finer k-mesh moved such values by under 0.01 eV on average (under 1%), and by 0.17 eV at most.", "Energies are electronic ones, extrapolated to no smearing, with no zero-point, thermal or entropy terms and no spin–orbit coupling. They hold for this slab and coverage, and the slab's size wasn't varied for this case."], "reacting_bonds": {"site_and_mechanism": "at the grafted B, with the molecule's hydrogen going straight to the Cl", "bonds_to_form": ["B159–N162"], "bonds_to_break": ["N162–H164", "B159–Cl161"], "pairs_that_the_search_drew_together": ["H164–Cl161"]}, "outcome": "One saddle was found on the path. The path's largest rise is from the adsorbed complex to the products apart.", "values": [{"quantity": "barrier", "definition": "The energy of the saddle less that of the adsorbed complex. The path itself starts 0.05 eV above the latter, and no barrier between those two was calculated.", "eV": {"r²SCAN+rVV10": 0.57, "CCSD(T) on a cluster": 0.67, "HSE06-D3(BJ)": 0.61, "rev-vdW-DF2": 0.55, "RPBE": 0.67, "ωB97M-V": 0.61}, "agreement": "The slab's 4 methods with dispersion span 0.06 eV, or 11% of r²SCAN+rVV10's value.", "zero_point_term_to_add_eV": {"r²SCAN+rVV10": -0.04}}, {"quantity": "saddle's energy from the gas", "definition": "The energy of the saddle less that of the reactants apart. It's negative where the saddle lies below the gas's level.", "eV": {"r²SCAN+rVV10": -0.59, "CCSD(T) on a cluster": -0.46, "HSE06-D3(BJ)": -0.5, "rev-vdW-DF2": -0.49, "RPBE": 0.28, "ωB97M-V": -0.51}, "agreement": "The slab's 4 methods with dispersion agree on the sign, and span 0.10 eV, or 17% of r²SCAN+rVV10's value. RPBE, without dispersion, has the opposite sign to r²SCAN+rVV10.", "zero_point_term_to_add_eV": {"r²SCAN+rVV10": 0.09}}, {"quantity": "reverse barrier", "definition": "The energy of the saddle less that of the path's end.", "eV": {"r²SCAN+rVV10": 0.12, "CCSD(T) on a cluster": 0.11, "HSE06-D3(BJ)": 0.14, "rev-vdW-DF2": 0.17, "RPBE": 0.37, "ωB97M-V": 0.06}, "agreement": "The slab's 4 methods with dispersion span 0.11 eV, or 92% of r²SCAN+rVV10's value.", "zero_point_term_to_add_eV": {"r²SCAN+rVV10": 0.11}}, {"quantity": "largest rise", "definition": "Each method's own largest rise from one state to a later one, between the reactants and the products, among the states that it calculated. In r²SCAN+rVV10 it's from the adsorbed complex to the products apart.", "eV": {"r²SCAN+rVV10": 0.87, "CCSD(T) on a cluster": 0.82, "HSE06-D3(BJ)": 0.83, "rev-vdW-DF2": 0.76, "RPBE": 0.67, "ωB97M-V": 0.8}, "agreement": "The slab's 4 methods with dispersion span 0.11 eV, or 13% of r²SCAN+rVV10's value.", "zero_point_term_to_add_eV": {"r²SCAN+rVV10": -0.19}}, {"quantity": "adsorption energy", "definition": "The energy of the adsorbed complex less that of the reactants apart. It's negative where the gas binds. In that state B159–N162 formed already, though none of the step's bonds has parted. Only places near the reacting sites were searched.", "eV": {"r²SCAN+rVV10": -1.17, "CCSD(T) on a cluster": -1.13, "HSE06-D3(BJ)": -1.11, "rev-vdW-DF2": -1.04, "RPBE": -0.39, "ωB97M-V": -1.12}, "agreement": "The slab's 4 methods with dispersion agree on the sign, and span 0.13 eV, or 11% of r²SCAN+rVV10's value. RPBE, without dispersion, has the same sign as r²SCAN+rVV10.", "zero_point_term_to_add_eV": {"r²SCAN+rVV10": 0.13}}, {"quantity": "reaction energy", "definition": "The energy of the products apart less that of the reactants apart. It's negative where the step releases energy. The surface after was relaxed from this path's end, and may not be in its lowest form.", "eV": {"r²SCAN+rVV10": -0.3, "CCSD(T) on a cluster": -0.32, "HSE06-D3(BJ)": -0.27, "rev-vdW-DF2": -0.28, "RPBE": 0.0, "ωB97M-V": -0.32}, "agreement": "The slab's 4 methods with dispersion agree on the sign, and span 0.05 eV, or 17% of r²SCAN+rVV10's value.", "zero_point_term_to_add_eV": {"r²SCAN+rVV10": -0.06}}, {"quantity": "reaction energy before anything leaves", "definition": "The energy of the path's end less that of the reactants apart.", "eV": {"r²SCAN+rVV10": -0.71, "CCSD(T) on a cluster": -0.57, "HSE06-D3(BJ)": -0.64, "rev-vdW-DF2": -0.65, "RPBE": -0.09, "ωB97M-V": -0.57}, "agreement": "The slab's 4 methods with dispersion agree on the sign, and span 0.14 eV, or 20% of r²SCAN+rVV10's value. RPBE, without dispersion, has the same sign as r²SCAN+rVV10.", "zero_point_term_to_add_eV": {"r²SCAN+rVV10": -0.01}}, {"quantity": "desorption energy of what leaves", "definition": "The energy of the products apart less that of the path's end. It includes the surface's relaxation afterwards, and no barrier to it was searched for.", "eV": {"r²SCAN+rVV10": 0.41, "CCSD(T) on a cluster": 0.26, "HSE06-D3(BJ)": 0.37, "rev-vdW-DF2": 0.37, "RPBE": 0.09, "ωB97M-V": 0.25}, "agreement": "The slab's 4 methods with dispersion agree on the sign, and span 0.16 eV, or 39% of r²SCAN+rVV10's value. RPBE, without dispersion, has the same sign as r²SCAN+rVV10.", "zero_point_term_to_add_eV": {"r²SCAN+rVV10": -0.05}}], "rate_constants": {"about": "log₁₀ of rates in s⁻¹ over one saddle at one site, by harmonic transition-state theory. Each takes its method's energies, and r²SCAN+rVV10's quantum vibrations of the atoms that the zero-point terms cover, with those under 50 cm⁻¹ raised to that. The spread is that of the methods with dispersion. It isn't the whole error, since tunnelling, other paths, anharmonic motion and the other atoms' entropy are left out. None is given where a barrier is too low for the theory, or from a molecule that the method binds by under 3kT. They haven't been checked against measurements, and aren't rates of growth or etching.", "tables": [{"of": "From the gas over the saddle. It's for a free site and an ideal gas at 1 Torr, and holds while adsorbed molecules mostly desorb again. None is given where they would mostly fill the site. The products lie above this saddle, so the whole step can be far slower.", "rates": [{"celsius": 200, "log10_per_second": {"r²SCAN+rVV10": null, "CCSD(T) on a cluster": 4.5, "HSE06-D3(BJ)": 4.9, "rev-vdW-DF2": 4.7, "RPBE": -3.4, "ωB97M-V": 5.0}}, {"celsius": 300, "log10_per_second": {"r²SCAN+rVV10": null, "CCSD(T) on a cluster": 3.8, "HSE06-D3(BJ)": 4.1, "rev-vdW-DF2": 4.0, "RPBE": -2.7, "ωB97M-V": 4.2}}, {"celsius": 400, "log10_per_second": {"r²SCAN+rVV10": 4.3, "CCSD(T) on a cluster": 3.3, "HSE06-D3(BJ)": 3.6, "rev-vdW-DF2": 3.5, "RPBE": -2.3, "ωB97M-V": 3.6}, "spread_in_decades": 1.0}]}, {"of": "From the adsorbed complex over the saddle. The molecule can desorb instead, so this doesn't rank gases by how readily they react. The products lie above this saddle, so the whole step can be far slower.", "rates": [{"celsius": 100, "log10_per_second": {"r²SCAN+rVV10": 5.6, "CCSD(T) on a cluster": 4.3, "HSE06-D3(BJ)": 5.2, "rev-vdW-DF2": 5.9, "RPBE": 4.4, "ωB97M-V": 5.1}, "spread_in_decades": 1.6}, {"celsius": 200, "log10_per_second": {"r²SCAN+rVV10": 7.2, "CCSD(T) on a cluster": 6.1, "HSE06-D3(BJ)": 6.9, "rev-vdW-DF2": 7.4, "RPBE": 6.2, "ωB97M-V": 6.8}, "spread_in_decades": 1.3}, {"celsius": 300, "log10_per_second": {"r²SCAN+rVV10": 8.2, "CCSD(T) on a cluster": 7.4, "HSE06-D3(BJ)": 8.0, "rev-vdW-DF2": 8.4, "RPBE": 7.4, "ωB97M-V": 7.9}, "spread_in_decades": 1.0}, {"celsius": 400, "log10_per_second": {"r²SCAN+rVV10": 8.9, "CCSD(T) on a cluster": 8.2, "HSE06-D3(BJ)": 8.7, "rev-vdW-DF2": 9.1, "RPBE": 8.3, "ωB97M-V": 8.7}, "spread_in_decades": 0.9}]}, {"of": "Backwards from the path's end over the saddle. The molecule can desorb instead, so this doesn't rank gases by how readily they react.", "rates": [{"celsius": 100, "log10_per_second": {"r²SCAN+rVV10": 9.1, "CCSD(T) on a cluster": 9.2, "HSE06-D3(BJ)": 8.8, "rev-vdW-DF2": 8.5, "RPBE": null, "ωB97M-V": 9.9}, "spread_in_decades": 1.4}, {"celsius": 200, "log10_per_second": {"r²SCAN+rVV10": 9.8, "CCSD(T) on a cluster": 9.8, "HSE06-D3(BJ)": 9.5, "rev-vdW-DF2": 9.2, "RPBE": null, "ωB97M-V": 10.3}, "spread_in_decades": 1.1}, {"celsius": 300, "log10_per_second": {"r²SCAN+rVV10": 10.2, "CCSD(T) on a cluster": 10.2, "HSE06-D3(BJ)": 9.9, "rev-vdW-DF2": 9.7, "RPBE": null, "ωB97M-V": 10.6}, "spread_in_decades": 0.9}, {"celsius": 400, "log10_per_second": {"r²SCAN+rVV10": 10.4, "CCSD(T) on a cluster": 10.5, "HSE06-D3(BJ)": 10.2, "rev-vdW-DF2": 10.1, "RPBE": null, "ωB97M-V": 10.8}, "spread_in_decades": 0.7}]}]}, "notes": ["A separate search over sites and conformers found no product of this equation alone that lies more than 0.05 eV below this path's."], "states": {"about": "All of these are r²SCAN+rVV10's, unless a key names another method. An atom's number is its place in the cell, and a bonded neighbour is any atom within about 1.3 times the sum of the covalent radii, which at a saddle can be a mere contact. Energies count from the surface before the step, with any arriving gas far away. An imaginary wavenumber is from DFT's curvature along a direction that the optimiser's model gave, so its size is a lower limit. Stiff vibrations are the harmonic ones above 1300 cm⁻¹, of the atoms around the reacting bonds alone. A slab's gap and edges are those of the whole thin slab at its k-points, surface states and underside included, so they aren't the material's own. Where a molecule has no bound empty level, its LUMO is a state of its box. The dipole is the whole cell's, and is positive where its positive end is on top.", "in_order": [{"state": "the surface before the step", "is": "a minimum", "lengths_Å": {"B159–Cl161": 1.78}, "stiff_vibrations_per_cm": [1318, 1448, 3140], "bonded_neighbours_Å": {"B159": "N134 1.38, Cl160 1.78, Cl161 1.78", "Cl161": "B159 1.78"}, "bader_charges_e": {"B159": 2.18, "Cl161": -0.75}, "gap_eV": {"r²SCAN+rVV10": 4.05, "HSE06-D3(BJ)": 4.58}, "band_edges_from_the_vacuum_eV": {"r²SCAN+rVV10": {"highest_filled": -4.92, "lowest_empty": -0.87}, "HSE06-D3(BJ)": {"highest_filled": -5.51, "lowest_empty": -0.94}}, "dipole_e_Å": 0.21}, {"state": "the arriving gas", "is": "a molecule of N₂H₄", "lengths_Å": {"N162–H164": 1.02}, "stiff_vibrations_per_cm": [1305, 1338, 1673, 1686, 3441, 3453, 3547, 3556], "bonded_neighbours_Å": {"N162": "H165 1.01, H164 1.02, N163 1.43", "H164": "N162 1.02"}, "bader_charges_e": {"N162": -0.69, "H164": 0.33}, "homo_lumo_gap_eV": {"r²SCAN+rVV10": 5.77, "HSE06-D3(BJ)": 6.32}}, {"state": "the adsorbed complex", "is": "a minimum off the path, the lowest that was found with the gas whole, which may lie at another site", "energy_eV": -1.17, "lengths_Å": {"N162–H164": 1.03, "N162–B159": 1.59, "H165–N142": 1.91}, "bonded_neighbours_Å": {"N142": "H146 1.01, H148 1.01, Si89 1.74", "B159": "N134 1.46, N162 1.59, Cl161 1.88, Cl160 1.95", "N162": "H164 1.03, H165 1.04, N163 1.45, B159 1.59", "H164": "N162 1.03", "H165": "N162 1.04"}, "bader_charges_e": {"N142": -1.54, "B159": 2.19, "N162": -1.02, "H164": 0.45, "H165": 0.47, "sum over the atoms from the gas": -0.01}, "gap_eV": {"r²SCAN+rVV10": 4.08, "HSE06-D3(BJ)": 4.66}, "dipole_e_Å": 0.02}, {"state": "the path's start", "is": "a minimum", "energy_eV": -1.12, "lengths_Å": {"B159–N162": 1.62, "N162–H164": 1.02, "B159–Cl161": 1.91, "H164–Cl161": 3.07}}, {"state": "the saddle", "is": "a saddle", "energy_eV": -0.59, "lengths_Å": {"B159–N162": 1.56, "N162–H164": 1.05, "B159–Cl161": 2.72, "H164–Cl161": 2.06}, "angles_deg": {"H164–N162–B159": 99, "Cl161–B159–N162": 79}, "imaginary_wavenumber_per_cm": 162, "bonded_neighbours_Å": {"B159": "N134 1.37, N162 1.56, Cl160 1.78", "Cl161": "none", "N162": "H165 1.02, H164 1.05, N163 1.44, B159 1.56", "H164": "N162 1.05"}, "bader_charges_e": {"B159": 2.22, "Cl161": -0.77, "N162": -1.04, "H164": 0.49}, "gap_eV": {"r²SCAN+rVV10": 4.07, "HSE06-D3(BJ)": 4.62}, "dipole_e_Å": 0.13}, {"state": "the path's end", "is": "a minimum", "energy_eV": -0.71, "lengths_Å": {"B159–N162": 1.45, "N162–H164": 1.6, "B159–Cl161": 3.68, "H164–Cl161": 1.38}, "bonded_neighbours_Å": {"B159": "N134 1.39, N162 1.45, Cl160 1.80", "Cl161": "H164 1.38", "N162": "H165 1.01, N163 1.43, B159 1.45", "H164": "Cl161 1.38"}, "bader_charges_e": {"B159": 2.24, "Cl161": -0.52, "N162": -1.15, "H164": 0.4}, "gap_eV": {"r²SCAN+rVV10": 4.15, "HSE06-D3(BJ)": 4.74}, "dipole_e_Å": -0.06}, {"state": "the surface after the step", "is": "a minimum", "lengths_Å": {"B159–N162": 1.41}, "bonded_neighbours_Å": {"B159": "N162 1.41, N134 1.41, Cl160 1.81", "N162": "H165 1.01, B159 1.41, N163 1.42"}, "bader_charges_e": {"B159": 2.24, "N162": -1.19}, "gap_eV": {"r²SCAN+rVV10": 4.03, "HSE06-D3(BJ)": 4.57}, "band_edges_from_the_vacuum_eV": {"r²SCAN+rVV10": {"highest_filled": -4.87, "lowest_empty": -0.84}, "HSE06-D3(BJ)": {"highest_filled": -5.47, "lowest_empty": -0.89}}, "dipole_e_Å": 0.25}, {"state": "the leaving gas", "is": "a molecule of HCl", "lengths_Å": {"H164–Cl161": 1.28}, "stiff_vibrations_per_cm": [2971], "bonded_neighbours_Å": {"Cl161": "H164 1.28", "H164": "Cl161 1.28"}, "bader_charges_e": {"Cl161": -0.29, "H164": 0.29}, "homo_lumo_gap_eV": {"r²SCAN+rVV10": 7.77, "HSE06-D3(BJ)": 8.29}}]}, "structures": {"about": "Positions in Å of the reacting groups and the atoms that hold them, with the vacuum along +z. The slab is periodic in its plane, so two bonded atoms may be printed a cell apart. The minima and saddles are r²SCAN+rVV10's.", "the path's start": "N134 2.01 8.83 14.35; B159 1.90 8.96 15.78; Cl160 0.30 9.76 16.47; Cl161 3.35 9.85 16.63; N162 1.84 7.49 16.44; N163 3.08 6.74 16.56; H164 1.45 7.56 17.38; H165 1.20 6.89 15.89; H166 3.79 7.45 16.76; H167 3.31 6.39 15.62", "the saddle": "N134 1.88 8.85 14.41; B159 1.85 9.08 15.77; Cl160 1.04 10.42 16.62; Cl161 4.39 9.70 16.53; N162 2.16 7.93 16.78; N163 2.53 6.62 16.31; H164 3.01 8.34 17.24; H165 1.42 7.82 17.47; H166 3.38 6.75 15.76; H167 1.79 6.30 15.67", "the path's end": "N134 1.96 8.89 14.42; B159 2.08 9.11 15.79; Cl160 1.95 10.71 16.59; Cl161 5.29 8.31 17.42; N162 2.41 8.06 16.74; N163 2.42 6.67 16.38; H164 3.95 8.27 17.09; H165 2.08 8.18 17.69; H166 3.26 6.50 15.84; H167 1.62 6.45 15.78"}, "run_times": ["search for the lowest product with the learned potential PET-MAD and D3(BJ), 2 runs (163 to 167 atoms): 447 to 997 s each on 16 vCPUs (AMD EPYC, Intel Xeon).", "first guesses at the step's saddles with the learned potential PET-MAD and D3(BJ), 2 runs (163 to 167 atoms): 711 to 1,054 s each on 16 vCPUs (AMD EPYC).", "relaxations with a learned potential, and not DFT, 3 runs (161 to 167 atoms): 35 to 52 s each on one shared H100.", "checks of the proposed structures with the learned potential PET-MAD and D3(BJ), 3 runs (163 to 167 atoms): 43 to 483 s each on 8 vCPUs (AMD EPYC).", "r²SCAN+rVV10 relaxation in our DFT code, with the learned potential PET-MAD choosing the steps, 14 runs (159 to 167 atoms): 32 to 188 s each on 16 vCPUs (AMD EPYC, Intel Xeon).", "r²SCAN+rVV10 single point in our DFT code, with a search for lower electronic states, 17 runs (159 to 167 atoms): 38 to 295 s each on 16 vCPUs (AMD EPYC, Intel Xeon, Intel Xeon 6975P-C).", "r²SCAN+rVV10 relaxation of a molecule in our DFT code, with the learned potential PET-MAD choosing the steps, 3 runs (2 to 6 atoms): 12 to 43 s each on 8 vCPUs (AMD EPYC, Intel Xeon).", "r²SCAN+rVV10 single point of a molecule in our DFT code, with a search for lower electronic states, 3 runs (2 to 6 atoms): 12 to 49 s each on 8 vCPUs (AMD EPYC, Intel Xeon).", "search for the step's paths with the learned potential PET-MAD and D3(BJ) (167 atoms): 11,313 s on 16 vCPUs (AMD EPYC).", "searches for saddles and their ends with a learned potential, and not DFT, 3 runs (167 atoms): 37 to 447 s each on one shared H100.", "turning groups about their bonds, with no energies: 3 s on 4 vCPUs (AMD EPYC).", "r²SCAN+rVV10 search for saddles and their ends in our DFT code, with the learned potential PET-MAD choosing the steps (167 atoms): 1,976 s on 16 vCPUs (AMD EPYC).", "rev-vdW-DF2 single point of a molecule in our DFT code, with a search for lower electronic states, 2 runs (2 to 6 atoms): 9 to 13 s each on 8 vCPUs (AMD EPYC, AMD EPYC 9755).", "RPBE single point of a molecule in our DFT code, with a search for lower electronic states, 2 runs (2 to 6 atoms): 5 to 24 s each on 8 vCPUs (AMD EPYC, Intel Xeon).", "HSE06-D3(BJ) single point of a molecule in our DFT code, with a search for lower electronic states, 2 runs (2 to 6 atoms): 11 s each on 8 vCPUs (AMD EPYC, AMD EPYC 9755).", "ωB97M-V single point of a molecule in our DFT code, with a search for lower electronic states, 2 runs (2 to 6 atoms): 32 to 135 s each on 8 vCPUs (AMD EPYC, Intel Xeon).", "rev-vdW-DF2 single point in our DFT code, with a search for lower electronic states (161 atoms): 50 s on 16 vCPUs (AMD EPYC).", "RPBE single point in our DFT code, with a search for lower electronic states (161 atoms): 36 s on 16 vCPUs (AMD EPYC).", "HSE06-D3(BJ) single point in our DFT code, with a search for lower electronic states (161 atoms): 19 s on one H200.", "ωB97M-V single point in our DFT code, with a search for lower electronic states (161 atoms): 31 s on one H200.", "rev-vdW-DF2 single points on 4 structures in our DFT code, with a search for lower electronic states (167 atoms): 494 s on 16 vCPUs (Intel Xeon Platinum 8259CL).", "RPBE single points on 4 structures in our DFT code, with a search for lower electronic states (167 atoms): 118 s on 16 vCPUs (AMD EPYC).", "HSE06-D3(BJ) single points on 4 structures in our DFT code, with a search for lower electronic states (167 atoms): 54 s on one H100.", "ωB97M-V single points on 4 structures in our DFT code, with a search for lower electronic states (167 atoms): 95 s on one H100.", "r²SCAN+rVV10 force constants by finite differences in our DFT code, 5 runs (161 to 167 atoms): 305 to 1,006 s each on 16 vCPUs (Intel Xeon, Intel Xeon 6975P-C).", "r²SCAN+rVV10 force constants by finite differences in our DFT code, 2 runs (2 to 6 atoms): 61 to 132 s each on 8 vCPUs (AMD EPYC, Intel Xeon).", "single points of a molecule or a capped cluster in HSE06-D3(BJ), ωB97M-V, r²SCAN+rVV10, in a triple-zeta basis, in our DFT code, 7 runs (2 to 12 atoms): 4 to 18 s each on 8 vCPUs (AMD EPYC 9755, Intel Xeon).", "CCSD(T) of a molecule or a capped cluster in a triple-zeta basis, with MP2 in a quadruple-zeta one, in our DFT code, 4 runs (2 to 10 atoms): 2 to 99 s each on 8 vCPUs (AMD EPYC 9755, Intel Xeon).", "CCSD(T) of a molecule or a capped cluster in a triple-zeta basis, with MP2 in a quadruple-zeta one, in our DFT code, 3 runs (12 atoms): 31 to 48 s each on 16 vCPUs (AMD EPYC, Intel Xeon, Intel Xeon 6975P-C)."]}